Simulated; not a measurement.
{"formula": "Fe2RhCu", "space_group": "Cmmm", "property": "Bader charges", "method": {"name": "r²SCAN, with Bader's analysis of the density", "program": "our DFT code", "known_error": "In our tests on over 100 crystals, our DFT code's and VASP's mean charges of an element differed by 0.01 e in the median, and by about 0.3 e at most, in perchlorates, where our DFT code's match a calculation with all the electrons."}, "notes": ["A Bader charge is not an oxidation state: in a salt it's usually smaller, and in an alloy it also counts how the atoms share the space.", "Our own script averages the atoms' charges, and gives any maximum of the density on a bond between two like atoms of a non-metal or metalloid to those atoms.", "Electrons between the atoms, as in an electride, count as an atom's unless the density has a maximum there.", "The remaining notes are on the crystal's structure and ground state.", "r²SCAN puts the magnetic metals Cr, Fe and Co too low in energy beside many of their compounds, so one that has been made can seem unstable, most of all where that element is among its competing phases.", "r²SCAN can give a metal moments that are too large, or that the real one lacks, and can choose the wrong order."], "caution": "The crystal's structure or ground state is in some doubt; see the notes after the results.", "values": {"mean_charges_e": {"Fe": 0.46, "Rh": -0.75, "Cu": -0.18}, "mean_basin_volumes_Å3": {"Fe": 11.1, "Rh": 16.4, "Cu": 12.3}}, "structure": {"cell": {"a": 5.207, "b": 7.065, "c": 2.758}, "sites": [["Fe", "4e", 0.25, 0.25, 0], ["Rh", "2c", 0.5, 0, 0.5], ["Cu", "2d", 0, 0, 0.5]], "relaxed_in": "r²SCAN", "starting_structure": "a calculated one from the Alexandria database"}, "ground_state": {"method": "r²SCAN", "program": "our DFT code", "energy_above_hull_meV_per_atom": 123, "magnetic_order": "ferromagnetic"}, "notes_on_the_results": {"notes": ["The remaining notes are on the crystal's structure and ground state.", "The ground state leaves out spin–orbit coupling, which is strong on Rh, and can change or remove the moments, and with them the order and any gap."]}, "run_times": {"this_property": ["Our DFT code, r²SCAN single point with Bader charges (4 atoms, 4,056 k-points, spin-polarised): 23 s on 16 vCPUs (AMD EPYC)."]}}